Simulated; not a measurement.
{"formula": "MgCrP2O7", "space_group": "C2", "property": "infrared spectrum", "method": {"name": "r²SCAN+U (U = 1 eV on Cr), from the harmonic vibrations at Γ and the Born charges, with those charges from Berry phases, and with the electronic permittivity in HSE06", "program": "dft", "known_error": "In our tests of r²SCAN on 200 measured infrared and Raman lines of 41 crystals, half of the frequencies were within 1.6% and nine in ten within 7%, soft ones worst, but no intensity was compared with a measurement; none of those tests was on a magnet."}, "notes": ["In our tests HSE06's electronic permittivity was 5% below the measured one in MnO, and 7 to 25% below PBEsol+U's in four oxides.", "By symmetry, the optical modes are 14A + 16B, seen in both Raman and infrared spectra.", "Only a few kinds of bond are examined in naming a mode's motion, so it may also stretch others.", "The lines are at their harmonic, transverse frequencies. Stability away from Γ wasn't calculated. Intensities are areas, averaged over directions and for a mole of the formula as it's written. A relative one has the largest as 100. Brackets give the direction of the field that is absorbed. Only the main shares of the kinetic energy are given.", "The remaining notes are on the crystal's structure and ground state.", "In our tests on oxides, the gap in r²SCAN with a U missed measured ones by 0.5 eV on average, and was about as often too wide as too narrow.", "r²SCAN+U can choose the wrong magnetic order, or give one to a crystal that really has none."], "caution": "The crystal's structure or ground state is in some doubt; see the notes after the results.", "structure": {"cell": {"a": 6.637, "b": 8.337, "c": 4.529, "beta": 105.02}, "sites": [["Mg", "2a", 0, 0, 0], ["Cr", "2a", 0, 0.3773, 0], ["P", "4c", 0.208, 0.677, 0.4098], ["O", "2b", 0, 0.6277, 0.5], ["O", "4c", 0.1268, 0.1865, 0.284], ["O", "4c", 0.1859, 0.8339, 0.2429], ["O", "4c", 0.2372, 0.5343, 0.2115]], "relaxed_in": "r²SCAN+U (U = 1 eV on Cr)", "starting_structure": "a calculated one from the Materials Project"}, "values": {"infrared_active_lines": 30, "strongest_line_cm-1": 1053, "its_intensity_km_per_mol": 1766, "total_intensity_km_per_mol": 8216, "highest_polar_longitudinal_frequency_cm-1": 1259, "lines": [{"frequency_cm-1": 64, "symmetry": "B (⊥ b)", "relative_intensity": 8, "raman_active": true, "kinetic_energy": "Cr 64%, O 29%"}, {"frequency_cm-1": 134, "symmetry": "A (∥ b)", "relative_intensity": 0, "raman_active": true, "kinetic_energy": "O 91%", "motion": "bends P₂O₇ groups"}, {"frequency_cm-1": 158, "symmetry": "B (⊥ b)", "relative_intensity": 0, "raman_active": true, "kinetic_energy": "O 73%", "motion": "bends P₂O₇ groups"}, {"frequency_cm-1": 194, "symmetry": "B (⊥ b)", "relative_intensity": 8, "raman_active": true, "kinetic_energy": "O 33%, Cr 32%, Mg 29%"}, {"frequency_cm-1": 203, "symmetry": "B (⊥ b)", "relative_intensity": 6, "raman_active": true, "kinetic_energy": "O 40%, Mg 38%, P 17%"}, {"frequency_cm-1": 203, "symmetry": "A (∥ b)", "relative_intensity": 2, "raman_active": true, "kinetic_energy": "O 68%, Cr 24%"}, {"frequency_cm-1": 214, "symmetry": "B (⊥ b)", "relative_intensity": 5, "raman_active": true, "kinetic_energy": "O 65%, Mg 28%", "motion": "turns P₂O₇ groups"}, {"frequency_cm-1": 249, "symmetry": "A (∥ b)", "relative_intensity": 3, "raman_active": true, "kinetic_energy": "O 65%, P 17%, Mg 16%"}, {"frequency_cm-1": 315, "symmetry": "A (∥ b)", "relative_intensity": 4, "raman_active": true, "kinetic_energy": "O 48%, Cr 41%"}, {"frequency_cm-1": 335, "symmetry": "B (⊥ b)", "relative_intensity": 21, "raman_active": true, "kinetic_energy": "O 55%, Cr 21%"}, {"frequency_cm-1": 354, "symmetry": "B (⊥ b)", "relative_intensity": 6, "raman_active": true, "kinetic_energy": "O 84%", "motion": "bends P₂O₇ groups"}, {"frequency_cm-1": 376, "symmetry": "A (∥ b)", "relative_intensity": 0, "raman_active": true, "kinetic_energy": "O 95%", "motion": "bends P₂O₇ groups"}, {"frequency_cm-1": 406, "symmetry": "B (⊥ b)", "relative_intensity": 7, "raman_active": true, "kinetic_energy": "O 52%, Mg 40%", "motion": "stretches Mg–O"}, {"frequency_cm-1": 413, "symmetry": "A (∥ b)", "relative_intensity": 5, "raman_active": true, "kinetic_energy": "O 81%", "motion": "bends P₂O₇ groups"}, {"frequency_cm-1": 429, "symmetry": "B (⊥ b)", "relative_intensity": 5, "raman_active": true, "kinetic_energy": "O 81%", "motion": "bends P₂O₇ groups"}, {"frequency_cm-1": 429, "symmetry": "A (∥ b)", "relative_intensity": 17, "raman_active": true, "kinetic_energy": "Mg 61%, O 34%", "motion": "stretches Mg–O"}, {"frequency_cm-1": 501, "symmetry": "A (∥ b)", "relative_intensity": 0, "raman_active": true, "kinetic_energy": "O 92%", "motion": "bends P₂O₇ groups"}, {"frequency_cm-1": 527, "symmetry": "B (⊥ b)", "relative_intensity": 42, "raman_active": true, "kinetic_energy": "O 65%, P 31%", "motion": "bends P₂O₇ groups"}, {"frequency_cm-1": 536, "symmetry": "B (⊥ b)", "relative_intensity": 4, "raman_active": true, "kinetic_energy": "O 64%, P 28%", "motion": "bends P₂O₇ groups"}, {"frequency_cm-1": 541, "symmetry": "A (∥ b)", "relative_intensity": 0, "raman_active": true, "kinetic_energy": "O 60%, P 33%", "motion": "bends P₂O₇ groups"}, {"frequency_cm-1": 578, "symmetry": "B (⊥ b)", "relative_intensity": 12, "raman_active": true, "kinetic_energy": "O 73%, P 24%", "motion": "bends P₂O₇ groups"}, {"frequency_cm-1": 589, "symmetry": "A (∥ b)", "relative_intensity": 11, "raman_active": true, "kinetic_energy": "O 79%, P 20%", "motion": "bends P₂O₇ groups"}, {"frequency_cm-1": 720, "symmetry": "A (∥ b)", "relative_intensity": 3, "raman_active": true, "kinetic_energy": "P 60%, O 40%", "motion": "stretches P–O symmetrically"}, {"frequency_cm-1": 938, "symmetry": "B (⊥ b)", "relative_intensity": 49, "raman_active": true, "kinetic_energy": "O 84%, P 15%", "motion": "stretches P–O"}, {"frequency_cm-1": 1022, "symmetry": "A (∥ b)", "relative_intensity": 24, "raman_active": true, "kinetic_energy": "O 73%, P 27%", "motion": "stretches P–O"}, {"frequency_cm-1": 1053, "symmetry": "B (⊥ b)", "relative_intensity": 100, "raman_active": true, "kinetic_energy": "O 57%, P 43%", "motion": "stretches P–O antisymmetrically"}, {"frequency_cm-1": 1068, "symmetry": "A (∥ b)", "relative_intensity": 19, "raman_active": true, "kinetic_energy": "O 64%, P 36%", "motion": "stretches P–O antisymmetrically"}, {"frequency_cm-1": 1075, "symmetry": "B (⊥ b)", "relative_intensity": 30, "raman_active": true, "kinetic_energy": "O 95%", "motion": "stretches P–O antisymmetrically"}, {"frequency_cm-1": 1169, "symmetry": "A (∥ b)", "relative_intensity": 57, "raman_active": true, "kinetic_energy": "O 63%, P 37%", "motion": "stretches P–O antisymmetrically"}, {"frequency_cm-1": 1172, "symmetry": "B (⊥ b)", "relative_intensity": 15, "raman_active": true, "kinetic_energy": "O 60%, P 40%", "motion": "stretches P–O antisymmetrically"}]}, "ground_state": {"method": "r²SCAN+U", "program": "dft", "energy_above_hull_meV_per_atom": 25, "magnetic_order": "antiferromagnetic", "kind_of_order_is_decided_in_this_method": false}, "notes_on_the_results": {"notes": ["The Born charges, as means over directions and each element's atoms, are 2.26 for Mg, 2.37 for Cr, 3.77 for P and −1.74 for O. A line's dipole needn't follow from the mean Born charges, since their principal values run from −3.65 to −1.05 for O.", "The remaining notes are on the crystal's structure and ground state.", "Another structure of this formula, one from the Materials Project in space group P-1, lies 14 meV per atom below the crystal.", "The magnetic order is undecided, since the lowest states are too close to rank with confidence."]}, "run_times": {"this_property": ["r²SCAN+U finite-difference Γ-point phonons with their ground state (22 atoms, 60 k-points, spin-polarised): 4.2 min on 16 vCPUs (AMD EPYC).", "r²SCAN+U single point with Berry-phase polarisation, 6 runs (22 atoms, 5×5×5 k-mesh, spin-polarised): 13 to 42 s each on 16 vCPUs, summing to 2.6 min.", "r²SCAN+U single point with Berry-phase polarisation, 28 runs (22 atoms, 5×5×5 k-mesh, spin-polarised): 40 s to 3.4 min each on 4 vCPUs, summing to 46 min.", "r²SCAN+U single point with Berry-phase polarisation, 3 runs (22 atoms, 5×5×5 k-mesh, spin-polarised): 4 s each on one H100 GPU, summing to 13 s.", "HSE06 single point (22 atoms, 18 k-points, spin-polarised): 1.9 min on 16 vCPUs (AMD EPYC).", "HSE06 DFPT permittivity and Born charges with their ground state (22 atoms, 18 k-points, further k-points of its own for the field's response, spin-polarised): 2.3 min on 32 vCPUs (AMD EPYC).", "Together these used 6.6 vCPU-hours and 13 s of an H100."]}}